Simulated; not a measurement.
{"formula": "Sr4NiO6", "space_group": "R-3c", "property": "band gap under pressure", "method": {"name": "r²SCAN+U (U = 2.4 eV on Ni), from cells of slightly less and more volume with the shape and atoms relaxed, at 0 K", "program": "dft", "known_error": "In our tests of r²SCAN on nine mostly stiff crystals without moments, the gap's dE/d ln V was on average 1.0 eV from the measured one and its dE/dP 7 meV per GPa, though a soft crystal's error per GPa can be many times that."}, "notes": ["The remaining notes are on the crystal's structure and ground state.", "In a compound of low-spin Fe, Co or Ni without moments, the gap in r²SCAN+U can be too wide as well as too narrow."], "caution": "Some of these results are doubtful; see the notes after them.", "values": {"gap_slope_with_pressure_meV_per_GPa": 2.8, "gap_slope_with_log_volume_eV": -0.29, "least_direct_gap_slope_with_log_volume_eV": -0.29, "hydrostatic_bulk_modulus_GPa": 102}, "structure": {"cell": {"a": 9.574, "c": 11.827}, "sites": [["Sr", "6a", 0, 0, 0.25], ["Sr", "18e", 0.3717, 0, 0.25], ["Ni", "6b", 0, 0, 0], ["O", "36f", 0.0244, 0.1775, 0.4051]], "relaxed_in": "r²SCAN+U (U = 2.4 eV on Ni)", "starting_structure": "a guess, made by putting other elements into another crystal's structure, and relaxing or resizing it with learned potentials"}, "ground_state": {"method": "r²SCAN+U", "program": "dft", "energy_above_hull_meV_per_atom": 18, "band_gap_eV": 1.77, "magnetic_order": "none"}, "notes_on_the_results": {"notes": ["With 2% less and more volume (steps of 0.02 in ln V), and the shape and atoms relaxed, the pressure changes by +2.15 and −1.94 GPa, which is a bulk modulus of 102 GPa. Each 1% of volume changes a by 0.36% and c by 0.28%.", "The r²SCAN+U gap changes by +6 meV when squeezed and by −6 meV when stretched, so dE/d ln V is −0.29 eV and dE/dP is 2.8 meV per GPa.", "The gap stays direct, so the least direct gap has nearly the same slope.", "A slope of under 1 eV in the volume is within the method's error, so even its sign is unsure."]}, "run_times": {"this_property": ["r²SCAN+U relaxation in a fixed cell, 5 runs (22 atoms, 128 k-points): from 9 s (1 step) to 18 s (4 steps) on 16 vCPUs (AMD EPYC), summing to 69 s.", "r²SCAN+U single point with band energies, 3 runs (22 atoms, 128 k-points, bands at 24 k-points): 8 to 13 s each on 16 vCPUs (AMD EPYC), summing to 32 s.", "Together these used 27 vCPU-minutes."]}}